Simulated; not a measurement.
{"formula": "C15H12F3N3", "space_group": "P-1", "property": "effective masses", "method": {"name": "r²SCAN+rVV10 without spin–orbit coupling or phonons, as the bare bands' conductivity masses, averaged over each edge's carriers at 300 K", "program": "The DFT code and BoltzTraP2 26.3.1"}, "notes": ["A carrier's mass is the harmonic mean over directions.", "The distance to the next band is the least at one k-point, among the states within 0.1 eV of the edge.", "Values are capped at 50 mₑ. A heavier mass is only rough, and the interpolation's noise can make it far too light.", "Coordinates of k are in the reciprocal axes of the conventional cell.", "The remaining notes are on the crystal's structure and ground state.", "In a crystal of molecules, the gap in r²SCAN+rVV10 was typically 35 to 45% narrower than by G₀W₀ in our tests."], "structure": {"cell": {"a": 4.668, "b": 10.914, "c": 13.532, "alpha": 111.98, "beta": 95.39, "gamma": 101.11}, "sites": [["C", "2i", 0.02, 0.0544, 0.3722], ["C", "2i", 0.0312, 0.0931, 0.7018], ["C", "2i", 0.0546, 0.6823, 0.2455], ["C", "2i", 0.1165, 0.8214, 0.3199], ["C", "2i", 0.2167, 0.8732, 0.0156], ["C", "2i", 0.2234, 0.4664, 0.186], ["C", "2i", 0.2219, 0.5914, 0.2674], ["C", "2i", 0.2652, 0.6686, 0.6676], ["C", "2i", 0.2939, 0.2818, 0.8644], ["C", "2i", 0.3857, 0.3827, 0.2077], ["C", "2i", 0.389, 0.6289, 0.3703], ["C", "2i", 0.4303, 0.8307, 0.077], ["C", "2i", 0.4453, 0.4542, 0.6092], ["C", "2i", 0.4446, 0.5795, 0.6901], ["C", "2i", 0.4851, 0.7014, 0.052], ["H", "2i", -0.0102, 0.8153, 1.0058], ["H", "2i", 0.0308, 0.6305, 0.6676], ["H", "2i", 0.1002, 0.4371, 0.1053], ["H", "2i", 0.2283, 0.9813, 0.0589], ["H", "2i", 0.2821, 0.862, 0.3926], ["H", "2i", 0.2623, 0.8561, 0.9343], ["H", "2i", 0.337, 0.7734, 0.7278], ["H", "2i", 0.3165, 0.4223, 0.5288], ["H", "2i", 0.2795, 0.6694, 0.5877], ["H", "2i", 0.3837, 0.2858, 0.1438], ["H", "2i", 0.3806, 0.6071, 0.9833], ["H", "2i", 0.3872, 0.7228, 0.4362], ["N", "2i", 0.1474, 0.3663, 0.8443], ["N", "2i", 0.2349, 0.1431, 0.7941], ["N", "2i", 0.3996, 0.0744, 0.8294], ["F", "2i", 0.1312, 0.138, 0.3264], ["F", "2i", 0.2127, 0.0843, 0.4632], ["F", "2i", 0.2326, 0.9156, 0.5969]], "relaxed_in": "r²SCAN+rVV10", "starting_structure": "a measured one from the Crystallography Open Database"}, "values": {"electron_mass_mₑ": 9.1, "electron_masses_by_direction_mₑ": {"at 9° from a": 3.8, "at 7° from [11−1]": 18, "at 9° from [111]": "over 50"}, "electron_density_of_states_mass_mₑ": 8.5, "effective_density_of_conduction_states_at_300_K_per_cm3": 6.2e+20, "conduction_bottom_at": "zone-boundary point k = (0.5, 0, −0.5)", "distance_to_the_next_conduction_band_eV": 0.0, "hole_mass_mₑ": 4.3, "hole_masses_by_direction_mₑ": {"at 3° from a": 1.6, "at 5° from [01−1]": 18, "at 16° from [111]": "over 50"}, "hole_density_of_states_mass_mₑ": 6.5, "effective_density_of_valence_states_at_300_K_per_cm3": 4.2e+20, "valence_top_at": "zone-boundary point k = (0.5, 0, 0)", "distance_to_the_next_valence_band_eV": 0.0}, "ground_state": {"method": "r²SCAN+rVV10", "program": "dft", "energy_above_hull_meV_per_atom": 312, "magnetic_order": "none"}, "notes_on_the_results": {"notes": ["Electrons, whose edge lies at the zone-boundary point k = (0.5, 0, −0.5): 3.83 mₑ at 9° from a, 18.1 at 7° from [11−1] and 84 at 9° from [111], with a harmonic mean of 9.14. Their density-of-states mass, with all bands and valleys, is 8.50 mₑ. At the edge's own wavevector, the next band lies 0.05 eV higher. Among the states within 0.1 eV of the edge, that vertical distance falls to zero.", "Holes, whose edge lies at the zone-boundary point k = (0.5, 0, 0): 1.57 mₑ at 3° from a, 18.2 at 5° from [01−1] and 510 at 16° from [111], with a harmonic mean of 4.31. Their density-of-states mass, with all bands and valleys, is 6.52 mₑ. At the edge's own wavevector, the next band lies 0.04 eV lower. Among the states within 0.1 eV of the edge, that vertical distance falls to zero.", "The remaining notes are on the crystal's structure and ground state.", "Its volume ends 9% smaller than in the measured structure from which it began. The calculation leaves out thermal and zero-point expansion."], "on_the_method": {"known_error": "We have no test on crystals of molecules or on bands as narrow as its electrons' and holes', whose masses depend strongly on the functional, and whose real carriers often hop as small polarons."}}, "run_times": {"this_property": ["r²SCAN+rVV10 single point with band energies, 5 runs (66 atoms, 16 k-points): from 30 s (bands at 55 k-points) to 1.8 min (bands at 320 k-points) on 16 vCPUs (Intel Xeon), summing to 5.0 min.", "BoltzTraP2, band interpolation and Boltzmann transport (66 atoms, 6 bands, 323 irreducible k-points): 5 s on 4 vCPUs (AMD EPYC).", "Together these used 80 vCPU-minutes."]}}